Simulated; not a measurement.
{"formula": "Sc2Ru5SiB2", "space_group": "P4/mbm", "property": "optical response and colour of a metal", "method": {"name": "r²SCAN", "program": "dft", "known_error": "In our tests on 21 metals, its reflectance near 633 nm missed the measured one by 4 percentage points in the median, but by 19 to 28 in copper, TiN and AuAl₂, and in an earlier test by 38 in VN."}, "notes": ["The spectrum is that of independent particles, without local fields or spin–orbit coupling. The free electrons' damping isn't calculated, but taken as 0.1 eV. The transitions between bands are smeared by 0.1 eV, and their lifetimes, which would smooth peaks and dips, are left out.", "A reflectance is a flat surface's at normal incidence, and the colour is that of its mirror reflection in daylight. They and ε are means over polarisations. The film is free-standing and has that mean ε, and the sunlight is AM1.5G. The sphere is far smaller than the wavelength, and a value for a range is a mean over photon energy. The dip is the lowest clear local minimum from 390 to 750 nm, and its place is only rough.", "The lowest plasmon is taken as the first energy at which ε₁ rises through zero with an ε₂ under 2, or under 5 if that zero is sharp. The strongest peak of energy loss can lie far higher. Over 8 eV ε₁ often grazes zero, so the plasmon can be many eV wide, and another zero could have counted. Its energy hasn't been tested against measurement."], "structure": {"cell": {"a": 9.245, "c": 2.986}, "sites": [["Sc", "4g", 0.1744, 0.6744, 0], ["Ru", "2c", 0, 0.5, 0.5], ["Ru", "8j", 0.0699, 0.2099, 0.5], ["Si", "2a", 0, 0, 0], ["B", "4g", 0.3751, 0.8751, 0]], "relaxed_in": "r²SCAN", "starting_structure": "a calculated one from the Alexandria database"}, "values": {"unscreened_plasma_energy_of_free_electrons_eV": 3.8, "least_unscreened_plasma_energy_over_polarisations_eV": 2.75, "polarisation_of_plasmon_and_onset": "along c", "lowest_plasmon_eV": 22.26, "interband_onset_eV": null, "reflectance_percent": {"450 nm": 42, "550 nm": 39, "633 nm": 44, "650 nm": 43}, "permittivity_at_633_nm": {"ε1": 4.4, "ε2": 14}, "dip_in_reflectance": {"wavelength_nm": 520, "reflectance_percent": 38}, "interband_ε2": {"0.5 eV": 87, "0.75 eV": 44, "1 eV": 30, "1.25 eV": 18, "1.5 eV": 13, "2 eV": 14, "3 eV": 17, "5 eV": 13}, "colour_CIELAB": {"L*": 69, "a*": 5, "b*": -2, "C*": 6}, "sunlight_absorbed_by_an_opaque_piece_percent": 46, "daylight_through_a_10_nm_film_percent": 35, "width_of_hyperbolic_range_eV": 0.0, "absorption_of_a_small_sphere_in_water_um2_per_um3": {"400 to 700 nm": 11, "700 to 1350 nm": 8.1}, "mean_interband_ε2_from_800_to_2500_nm": 34}, "ground_state": {"method": "r²SCAN", "program": "dft", "energy_above_hull_meV_per_atom": 0, "magnetic_order": "none"}, "notes_on_the_results": {"notes": ["The free electrons' plasma energy is 3.80 eV (2.7 across c and 5.3 along c). The plasmon is given for light polarised along c, where the crystal conducts best. That polarisation's ε₁ first rises through zero at 1.51 eV, but with an ε₂ of 6.0 that is too damped to count as a plasmon. The lowest zero that is sharp, or has little loss, is the plasmon at 22.26 eV.", "Up to 8 eV, the mean ε₂ of the transitions between bands has a local peak of 21 at 3.3 eV. For light polarised along c, the ε₂ of the transitions between bands is already over 1 at 0.3 eV, the lowest energy that is looked at, so no onset is given. A clear window, in which it stays under 1 just above the plasmon, is looked for only where the plasmon lies under 5 eV.", "At 633 nm, depending on the polarisation, it reflects 47% across c and 37% along c, a contrast of 9 points by the unrounded values.", "Between 0.5 and 5 eV, a small sphere of it in water absorbs with its most prominent peak at 1.46 eV, where its cross-section for each volume is 14 μm² per μm³ and ε is −2.3 + 6.2i for the polarisation that absorbs most. By 5 eV that cross-section has risen further, to 40. The sphere's plasmon needs ε₁ near −3.5 and a small ε₂.", "From 4.02 eV to 4.58 eV, ε₁ is negative for one polarisation and positive for another, and that is the widest of several such stretches. But to count as hyperbolic it has to be larger in size than ε₂ in both, and no such range is 0.05 eV wide. Within that stretch it comes nearest at 4.18 eV, where ε is 0.91 + 15i across c and −1.0 + 18i along c."]}, "run_times": {"this_property": ["r²SCAN single point with independent-particle optics (20 atoms, 256 k-points, 267 bands, k·p interpolation between the k-points): 3.9 min on 4 vCPUs (AMD EPYC)."]}}